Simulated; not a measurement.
{"formula": "GeO2", "space_group": "I-4m2", "property": "band gap under pressure", "method": {"name": "r²SCAN, from cells of slightly less and more volume with the shape and atoms relaxed, at 0 K", "program": "dft", "known_error": "In our tests of r²SCAN on nine mostly stiff crystals without moments, the gap's dE/d ln V was on average 1.0 eV from the measured one and its dE/dP 7 meV per GPa, though a soft crystal's error per GPa can be many times that."}, "notes": ["The remaining notes are on the crystal's structure and ground state.", "The gap in r²SCAN is typically 20 to 30% too narrow, by our tests."], "caution": "Some of these results are doubtful; see the notes after them.", "values": {"gap_slope_with_pressure_meV_per_GPa": 34.2, "gap_slope_with_log_volume_eV": -0.92, "least_direct_gap_slope_with_log_volume_eV": -0.92, "hydrostatic_bulk_modulus_GPa": 27.0}, "measured": ["Measured on GeO2 (rutile, P42/mnm): bulk modulus 257.6 GPa (ultrasonics)."], "structure": {"cell": {"a": 9.017, "c": 5.05}, "sites": [["Ge", "8g", 0.175, 0.175, 0], ["O", "8h", 0.1937, 0.6937, 0.25], ["O", "8i", 0.1967, 0, 0.1439]], "relaxed_in": "r²SCAN", "starting_structure": "a calculated one from the Alexandria database"}, "ground_state": {"method": "r²SCAN", "program": "dft", "energy_above_hull_meV_per_atom": 86, "band_gap_eV": 4.51, "magnetic_order": "none"}, "notes_on_the_results": {"notes": ["With 2% less and more volume (steps of 0.02 in ln V), and the shape and atoms relaxed, the pressure changes by +0.55 and −0.53 GPa, which is a bulk modulus of 27.0 GPa. Each 1% of volume changes a by 0.26% and c by 0.47%.", "The r²SCAN gap changes by +16 meV when squeezed and by −21 meV when stretched, so dE/d ln V is −0.92 eV and dE/dP is 34.2 meV per GPa.", "The gap stays direct, so the least direct gap has nearly the same slope.", "A slope of under 1 eV in the volume is within the method's error, so even its sign is unsure.", "The remaining notes are on the crystal's structure and ground state.", "The crystal's relaxation began in space group I-4 with 12 atoms in the primitive cell, and ended within 0.03 Å of the higher symmetry of space group I-4m2.", "The crystal lies 86 meV per atom above another structure of this formula, one from the Materials Project in space group P4_2/mnm."]}, "run_times": {"this_property": ["r²SCAN relaxation in a fixed cell, 5 runs (12 atoms, 180 k-points): from 14 s (3 steps) to 30 s (4 steps) on 16 vCPUs (Intel Xeon), summing to 1.7 min.", "r²SCAN single point with band energies, 3 runs (12 atoms, 45 k-points, bands at 26 k-points): 20 s each on 4 vCPUs (Intel Xeon), summing to 60 s.", "Together these used 31 vCPU-minutes."]}}